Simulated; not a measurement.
{"formula": "V2Fe3Si", "space_group": "P6_3/mmc", "property": "band gap", "method": {"name": "HSE06, without phonons or spin–orbit coupling", "program": "dft", "known_error": "In our tests HSE06 closed several narrow gaps, of up to 0.3 eV, and an optical one of 0.75 eV. A zero can also be false where the real crystal has a lower symmetry."}, "notes": ["The remaining notes are on the crystal's structure and ground state.", "r²SCAN puts the magnetic metals Cr, Fe and Co too low in energy beside many of their compounds, so one that has been made can seem unstable, most of all where that element is among its competing phases.", "r²SCAN can give a metal moments that are too large, or that the real one lacks, and can choose the wrong order."], "caution": "Some of these results are doubtful; see the notes after them.", "structure": {"cell": {"a": 4.674, "c": 7.664}, "sites": [["V", "4f", "1/3", "2/3", 0.0624], ["Fe", "6h", 0.8284, 0.6568, 0.25], ["Si", "2a", 0, 0, 0]], "relaxed_in": "r²SCAN", "starting_structure": "a calculated one from the Alexandria database"}, "values": {"band_gap_eV": 0.0}, "ground_state": {"method": "r²SCAN", "program": "dft", "energy_above_hull_meV_per_atom": 86, "band_gap_eV": 0.0, "magnetic_order": "antiferromagnetic", "kind_of_order_is_decided_in_this_method": false}, "notes_on_the_results": {"notes": ["The moments change markedly in HSE06: one on V is 2.00 μB, against 1.15 μB in r²SCAN.", "In a metal a hybrid usually overstates the moments of d electrons, so the larger moment needn't be the right one.", "The remaining notes are on the crystal's structure and ground state.", "The magnetic order is undecided, since the lowest states are too close to rank with confidence."]}, "run_times": {"this_property": ["HSE06 single point with band energies (12 atoms, 144 k-points, bands at 6 k-points, spin-polarised): 2.4 min on 16 vCPUs (AMD EPYC).", "HSE06 single point (12 atoms, 144 k-points, spin-polarised): 38 s on 16 vCPUs (AMD EPYC).", "Together these used 48 vCPU-minutes."]}}